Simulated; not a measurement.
{"formula": "BaSrLa2", "space_group": "P4mm", "property": "plasma frequency and Fermi velocity", "method": {"name": "r²SCAN", "program": "The DFT code and BoltzTraP2 26.3.1", "known_error": "In our tests on 28 metals, its plasma frequencies missed the measured ones by 13% in the median and were mostly too high, most of all in the magnets Fe and FeSn, at 1.7 and 2.6 times the measured."}, "notes": ["BoltzTraP2 interpolated the bands from 270 irreducible k-points. The sums over the Fermi surface are at 300 K, without spin–orbit coupling. The plasma frequency is Drude's, unscreened. All electrons are taken to have one mean free path λ, which isn't calculated. Correlations that make electrons heavier are left out.", "These are the figures of the magnetic order that is given, and can change much with that order.", "The remaining notes are on the crystal's structure and ground state.", "r²SCAN can give a metal moments that are too large, or that the real one lacks, and can choose the wrong order."], "caution": "The crystal's structure or ground state is in some doubt; see the notes after the results.", "structure": {"cell": {"a": 3.973, "c": 12.172}, "sites": [["Ba", "1a", 0, 0, 0], ["Sr", "1b", 0.5, 0.5, 0.298], ["La", "1a", 0, 0, 0.5553], ["La", "1b", 0.5, 0.5, 0.7517]], "relaxed_in": "r²SCAN", "starting_structure": "a calculated one from the Alexandria database"}, "values": {"plasma_frequency_eV": 1.78, "rms_fermi_velocity_1e5_m_per_s": 2.46, "resistivity_times_mean_free_path_1e-16_ohm_m2": 41.1, "lowest_plasma_frequency_eV": 1.39, "highest_plasma_frequency_eV": 1.94, "resistivity_times_mean_free_path_along_best_axis_1e-16_ohm_m2": 35.0, "resistivity_times_mean_free_path_along_worst_axis_1e-16_ohm_m2": 62.6, "spin_polarisation_of_current_percent": 42}, "ground_state": {"method": "r²SCAN", "program": "dft", "energy_above_hull_meV_per_atom": 81, "magnetic_order": "ferrimagnetic", "kind_of_order_is_decided_in_this_method": false}, "notes_on_the_results": {"notes": ["The plasma frequency is 1.94 eV in the ab plane and 1.39 along c, with a root mean square of 1.78.", "The resistivity times λ is 35.0 × 10⁻¹⁶ Ω m² in the ab plane and 62.6 along c, with a harmonic mean of 41.1.", "The mean plasma frequency is 1.50 eV for the majority spin and 0.96 eV for the minority spin, which add in squares. In these sums the two spins have 0.54 and 0.42 states per eV and atom, with root-mean-square velocities of 2.76 and 2.02 × 10⁵ m/s. With one relaxation time, the current's spin polarisation is 42%, in favour of the majority spin.", "The remaining notes are on the crystal's structure and ground state.", "The magnetic order is undecided, since the lowest states are too close to rank with confidence."]}, "run_times": {"this_property": ["r²SCAN single point with band energies, 5 runs (4 atoms, 1,152 k-points, spin-polarised): from 38 s (bands at 56 k-points) to 72 s (bands at 320 k-points) on 16 vCPUs (AMD EPYC), summing to 4.4 min.", "BoltzTraP2, band interpolation and Boltzmann transport, 3 runs (4 atoms, 11 bands): from 4 s (56 irreducible k-points) to 5 s (270 irreducible k-points) on 4 vCPUs (AMD EPYC), summing to 14 s.", "Together these used 72 vCPU-minutes."]}}